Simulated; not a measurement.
{"formula": "Tb(CH3ON)2(HCO2)3", "space_group": "C2", "property": "barrier to an ion's migration", "of": {"ion": "Tb", "charge": 3, "mechanism": "interstitial", "path": "the easiest"}, "method": {"name": "a search for hops in the learned potential PET-OMat, which gave no path to be calculated in r²SCAN", "program": "UPET 0.3.1 and ASE 3.30", "known_error": "For insulators' own interstitials we have compared only four barriers with measurements, and plain r²SCAN was 0.2 to 0.4 eV too low for F in three fluorites, and 0.06 for Ag in AgBr."}, "notes": ["Within one search, any second potential only recalculates the energies, with no atom moved, and its figures aren't given here.", "The remaining notes are on the crystal's structure and ground state.", "Another structure of this formula may hold other molecules, as an isomer does, and then isn't a form of the same compound.", "Tb is calculated as trivalent, with its 4f electrons held in the core, so their moment and levels are left out. Its PAW file is pslibrary's, regenerated with an added f projector that was set by agreement with VASP.", "Tb's filled 4f level can really lie above the anions' bands, and narrow the gap greatly.", "The gap in r²SCAN is usually too narrow, unless a real 4f level lies inside it."], "caution": "The crystal's structure or ground state is in some doubt; see the notes after the results.", "structure": {"cell": {"a": 11.339, "b": 7.078, "c": 6.542, "beta": 109}, "sites": [["N", "4c", 0.1506, 0, 0.9709], ["H", "2a", 0, 0.3987, 0], ["H", "4c", 0.0128, 0.0217, 0.6829], ["H", "4c", 0.1245, 0.8637, 0.9758], ["H", "4c", 0.1883, 0.8549, 0.393], ["H", "4c", 0.2184, 0.0591, 0.0978], ["Tb", "2b", 0, 0.4824, 0.5], ["C", "2a", 0, 0.553, 0], ["C", "4c", 0.089, 0.0992, 0.7998], ["C", "4c", 0.2395, 0.7813, 0.5446], ["O", "4c", 0.004, 0.6366, 0.8321], ["O", "4c", 0.1123, 0.2663, 0.7673], ["O", "4c", 0.1469, 0.3131, 0.3706], ["O", "4c", 0.177, 0.67, 0.6205]], "relaxed_in": "r²SCAN", "starting_structure": "a measured one from the Crystallography Open Database"}, "values": {"barrier_eV": null}, "ground_state": {"method": "r²SCAN", "program": "our DFT code", "energy_above_hull_meV_per_atom": 122, "magnetic_order_without_4f_moments": "none"}, "notes_on_the_results": {"notes": ["No barrier is given, since in the learned potential PET-OMat the atoms round the interstitial rearrange too far for it to be followed from site to site, which can be a sign that the crystal itself is unstable. That rests on structures that the potential relaxed and DFT didn't.", "The remaining notes are on the crystal's structure and ground state.", "Another structure of this formula, a measured one (COD 1562662) in space group C222_1, lies 6 meV per atom below the crystal."]}, "run_times": {"this_property": ["The learned potential PET-OMat, relaxations and nudged elastic bands for an interstitial's hops, unfinished (101 atoms): 4.2 h on 16 vCPUs (Intel Xeon)."]}}